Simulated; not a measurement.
{"formula": "LaTiF6", "space_group": "Immm", "property": "Bader charges", "method": {"name": "r²SCAN+U (U = 1.4 eV on Ti), with Bader's analysis of the density", "program": "our DFT code", "known_error": "In our tests on over 100 crystals, our DFT code's and VASP's mean charges of an element differed by 0.01 e in the median, and by about 0.3 e at most, in perchlorates, where our DFT code's match a calculation with all the electrons."}, "notes": ["A Bader charge is not an oxidation state: in a salt it's usually smaller, and in an alloy it also counts how the atoms share the space.", "Our own script averages the atoms' charges, and gives any maximum of the density on a bond between two like atoms of a non-metal or metalloid to those atoms.", "The remaining notes are on the crystal's structure and ground state.", "In our tests on five chlorides and bromides, the gap in r²SCAN with a U was up to 1.5 eV too narrow. We have tested no fluoride, whose gap may be several eV too narrow.", "r²SCAN+U can choose the wrong magnetic order, or give one to a crystal that really has none.", "A U can give moments to a compound with one d electron that really has none, as it does the metal SrVO₃, and VO₂, whose ions really pair.", "With a U, an order of the d orbitals can distort a crystal far more than it really does."], "caution": "The crystal's structure or ground state is in some doubt; see the notes after the results.", "values": {"mean_charges_e": {"La": 2.41, "Ti": 2.24, "F": -0.78}, "mean_basin_volumes_Å3": {"La": 19.7, "Ti": 8.1, "F": 17.5}}, "structure": {"cell": {"a": 6.021, "b": 6.168, "c": 8.638}, "sites": [["La", "2a", 0, 0, 0], ["Ti", "2c", 0.5, 0.5, 0], ["F", "4i", 0, 0, 0.2683], ["F", "8n", 0.2746, 0.269, 0]], "relaxed_in": "r²SCAN+U (U = 1.4 eV on Ti)", "starting_structure": "a calculated one from the Alexandria database"}, "ground_state": {"method": "r²SCAN+U", "program": "our DFT code", "energy_above_hull_meV_per_atom": 99, "magnetic_order": "ferromagnetic", "kind_of_order_is_decided_in_this_method": false}, "notes_on_the_results": {"notes": ["The basins leave out 17% of the cell, where the density is under 0.001 electrons per bohr³.", "The remaining notes are on the crystal's structure and ground state.", "The crystal's relaxation began in space group Fm-3m with 8 atoms in the primitive cell, and didn't keep that symmetry.", "The magnetic order is undecided, since the lowest states are too close to rank with confidence.", "The gap depends on the order: in r²SCAN+U and on the same k-points, another state, with opposed spins and no net moment, has a gap that is 0.06 eV wider."]}, "run_times": {"this_property": ["Our DFT code, r²SCAN+U single point with Bader charges (8 atoms, 6×6×6 k-mesh, spin-polarised): 28 s on 4 vCPUs (AMD EPYC)."]}}